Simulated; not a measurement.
{"formula": "TlCuBr5", "space_group": "C2/c", "property": "refractive index and optical absorption", "method": {"name": "r²SCAN+rVV10 by independent particles, moved to HSE06's gap, without excitons, local fields, phonons or spin–orbit coupling", "program": "dft", "known_error": "We have no test on magnets, and in our tests on 54 other crystals with direct gaps over 1.2 eV, it missed the refractive index measured below the gap by 3% on average."}, "notes": ["The onsets share the error of HSE06's gap. We have no test on such magnets, and in our tests on 44 magnetic insulators of 3d metals HSE06 missed the measured gap by 0.7 eV on average.", "Coordinates of k are in the reciprocal axes of the conventional cell.", "The remaining notes are on the crystal's structure and ground state.", "r²SCAN binds monovalent Cu in halides too weakly against divalent Cu and the metal, by 0.3 to 0.5 eV for each Cu atom in our tests against measurement. So it makes the real CuCl, CuBr and CuI unstable, and halides with less Cu too stable.", "r²SCAN+rVV10 can choose the wrong magnetic order, or give one to a crystal that really has none."], "caution": "Some of these results are doubtful; see the notes after them.", "values": {"refractive_index_at_long_wavelengths": 2.62, "electronic_permittivity": 7.14, "refractive_index_at_589_nm": 2.29, "refractive_index_at_589_nm_by_polarisation": {"along c": 1.53, "perpendicular to the bc plane": 2.6, "along b": 2.74}, "birefringence_at_long_wavelengths": 1.081, "birefringence_at_589_nm": 1.215, "abbe_number": null, "onset_of_direct_absorption_at_1_per_μm_eV": 1.69, "onset_above_band_gap_eV": 0.27, "onset_of_direct_absorption_at_10_per_μm_eV": 1.69, "direct_absorption_at_589_nm_per_μm": 29, "efficiency_of_an_ideal_solar_cell_0.5_μm_thick_by_direct_absorption_percent": 23.4}, "structure": {"cell": {"a": 11.687, "b": 8.402, "c": 10.056, "beta": 114.84}, "sites": [["Tl", "4e", 0, 0.3615, 0.25], ["Cu", "4a", 0, 0, 0], ["Br", "4e", 0, 0.0269, 0.25], ["Br", "8f", 0.0219, 0.2737, 0.9877], ["Br", "8f", 0.2208, 0.4821, 0.3669]], "relaxed_in": "r²SCAN+rVV10", "starting_structure": "a calculated one from the Alexandria database"}, "ground_state": {"method": "r²SCAN+rVV10", "program": "dft", "energy_above_hull_meV_per_atom": 89, "magnetic_order": "antiferromagnetic"}, "notes_on_the_results": {"notes": ["Every transition is moved up by 1.21 eV, which makes the least direct gap 1.69 eV, as in HSE06. The band gap in HSE06 is 1.42 eV, and without phonons nothing is absorbed between the two.", "The transition across r²SCAN+rVV10's least direct gap, at the zone-boundary point k = (0.5, 0.5, −0.5), is weak: its Kane energy 2|p|²/m is 0.46 eV, as a mean over polarisations. The first transition at that point whose mean Kane energy is 1 eV or more lies 2.52 eV higher. But absorption is strong just above that gap, so the transition across the least direct gap doesn't describe the edge.", "Up to 9 eV, the mean ε₂, smoothed by 0.1 eV, has peaks of 17 at 1.8 eV, 5.4 at 3.7 eV, 1.6 at 5.9 eV and 4.1 at 8.5 eV.", "Light of 589 nm lies above the direct gap, so the index there is the real part of a complex one, which we haven't tested and which can change fast with the wavelength. The mean index doesn't rise from 656 nm to 486, where it is 2.43 and 2.11, so it has no Abbe number.", "The mean indices, the absorption, its onsets and the efficiency are from n and k averaged over the three principal polarisations, whose permittivities are the eigenvalues of the complex tensor. The electronic permittivity is the mean of those eigenvalues in the static limit, and so needn't be the mean index squared. At 589 nm the three polarisations have indices of 1.54, 2.58 and 2.74, and coefficients 4πk/λ of 73, 5.2 and 8.9 per μm. The principal polarisations aren't all linear here, so their indices differ from those of linear ones, which give the birefringence. Where the polarisations differ much, a real film or powder can be far from their mean, depending on its grains' size and orientation. Strong transitions at lower photon energies push at least one polarisation's ε₁ near or below zero there. Local fields and those transitions' lifetimes would move and weaken that resonance, so the values at this wavelength are only rough.", "Sunlight (AM1.5G) offers 32.0 mA/cm² above the band gap of 1.42 eV, of which a film 500 nm thick on a mirror, with no reflection at its front, absorbs 22.8 by direct transitions. With only the radiative loss of a perfect absorber with that gap, a film's efficiency would be 23.4%. That is as uncertain as the absorption near the edge.", "The shift exceeds the gap that it corrects, so the strength of the absorption near the edge is uncertain. Where that absorption is strong, the index is uncertain too, even at long wavelengths. In a magnet one shift for all transitions is crude, and those within an ion's own shell, which colour many such crystals, are missing. If p, d or f levels of Tl form a band edge, spin–orbit coupling mixes them, which can brighten a weak or forbidden transition, though not one that parity forbids.", "The remaining notes are on the crystal's structure and ground state.", "The crystal's relaxation moved far from the starting structure.", "The crystal's strongest bonds, judged by their lengths, formed chains before its relaxation, and now form a three-dimensional network.", "In r²SCAN+rVV10, a gap as narrow as this crystal's is often half the real one, or less."]}, "run_times": {"this_property": ["HSE06 single point with band energies (14 atoms, 18 k-points, bands at 6 k-points, spin-polarised): 33 s on 16 vCPUs (AMD EPYC).", "r²SCAN+rVV10 single point with independent-particle optics (14 atoms, 98 k-points, 145 bands, k·p interpolation between the k-points, spin-polarised): 61 s on 16 vCPUs (Intel Xeon).", "r²SCAN+rVV10 single point with independent-particle optics (14 atoms, 98 k-points, 1 k-point for the optics, 19 empty bands, spin-polarised): 51 s on 16 vCPUs (Intel Xeon).", "Together these used 39 vCPU-minutes."]}}